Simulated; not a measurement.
{"formula": "Zn2AlO2N", "space_group": "Cmc2_1", "property": "point defect", "of": {"defect": "Al on Zn's site"}, "method": {"name": "r²SCAN supercell at one k-point, searched from several starting structures in PBEsol, relaxed in VASP, given its energies by single points in our DFT code, corrected for its size, and set against HSE06's band edges", "program": "VASP 6.6.1 for the supercells' structures, with our DFT code for their energies, our DFT code for the band edges and the permittivity, and pydefect 0.10.1 for the correction", "known_error": "This sort of defect wasn't checked systematically, but donors' levels deeper than 0.1 eV were 0.4 eV from measured ones on average, and anion vacancies' 0.6 eV; formation energies were 0.5 eV off for Schottky and Frenkel pairs, nearly all in halides, and a like calculation of neutral oxygen vacancies was 0.8 eV off. All those tests but the oxygen vacancies' had VASP's energies for the supercells, and not our DFT code's. The cells weren't relaxed again in our DFT code, which would usually change the energies only slightly."}, "notes": ["Charges from +1 to −1 were calculated, in a supercell of 72 atoms whose images lie 9.5 Å apart. There, at one mean-value k-point, away from Γ, VASP relaxed eleven defect structures with PBEsol, and then, with r²SCAN, the best at each charge that the defect held. A relaxation stops, often at its first step in the second functional, once it is predicted to gain under 4 meV more in the first or 8 meV in the second, and that gain is counted. One that runs out of steps may have up to 50 meV left. The size correction (after Kumagai and Oba) uses a static permittivity of 8.0 to 10.1 by axis.", "The remaining notes are on the crystal's structure and ground state.", "The gap of an oxide of Zn, Cd, In or tetravalent Sn in r²SCAN is often half the real one."], "caution": "Some of these results are doubtful; see the notes after them.", "structure": {"cell": {"a": 9.463, "b": 5.531, "c": 5.169}, "sites": [["Zn", "8b", 0.1594, 0.1751, 0], ["Al", "4a", 0, 0.3406, 0.4963], ["O", "8b", 0.1551, 0.1761, 0.6045], ["N", "4a", 0, 0.3548, 0.1405]], "relaxed_in": "r²SCAN", "starting_structure": "a calculated one from the Alexandria database"}, "values": {"host_band_gap_eV": 3.31, "stable_charges": [1, 0], "transition_levels": [{"charges": "+1/0", "above_valence_band_eV": 3.26, "below_conduction_band_eV": 0.05, "kind": "shallow donor"}], "formation_energy_with_fermi_level_at_valence_band_top_eV": {"+1": -1.98, "0": 1.28}, "formation_energy_with_fermi_level_in_mid_gap_eV": -0.33, "growth_for_these_energies": {"chemical_potentials_from_elements_at_0_K_eV": {"Al": -3.27, "Zn": 0.0}, "in_equilibrium_with": ["the phases into which the crystal would decompose, in its place", "elemental Zn", "solid Zn₃N₂ from the Materials Project", "solid ZnAl₂O₄ from the Materials Project", "solid ZnAlON from OQMD"]}, "opposite_growth": {"chemical_potentials_from_elements_at_0_K_eV": {"Al": -3.59, "Zn": 0.0}, "in_equilibrium_with": ["the phases into which the crystal would decompose, in its place", "elemental Zn", "solid Zn₃N₂ from the Materials Project", "solid ZnAl₂O₄ from the Materials Project", "solid ZnO from the Materials Project"], "adds_to_formation_energy_eV": 0.32}}, "ground_state": {"method": "r²SCAN", "program": "our DFT code", "energy_above_hull_meV_per_atom": 10, "magnetic_order": "none"}, "notes_on_the_results": {"notes": ["Aligned by the mean electrostatic potential, HSE06's valence-band top lies 0.75 eV below r²SCAN's, and its conduction-band bottom 0.25 eV above r²SCAN's, whose gap is 2.31 eV with the supercell's settings. Unless it is said below, a deep level stays put while those edges move, so its depth changes by that edge's shift.", "The formation energies and levels are from single points in our DFT code with r²SCAN, at the same k-point, on the structures that VASP relaxed: the perfect cell's and the defect's at charges of +1 and −1. The elements' energies are our DFT code's too, as the chemical potentials are. The structures, the spins, the orbitals that decide which states count and the band masses are VASP's. So are r²SCAN's own gap and band edges above.", "The level (+1/0) is shallow: no deeper state of its electron was found by a search that began in PBEsol, and a hydrogen-like model with a calculated band mass of 0.28 free-electron masses binds it by roughly 0.049 eV.", "At a charge of +1, it has 3 O at 1.83 Å and 1 N at 1.85 Å, where Zn had 1 N at 1.95 Å and 3 O at 2.01 to 2.04 Å.", "By these energies the crystal can't form from N₂ and O₂ at 1000 K and 1 bar (−1.03 eV for N and −1.10 eV for O), so, of the growths that its competing phases allow, the one that needs the least of those gases is taken, whether or not it is the best. These energies put the crystal 10 meV per atom above its competing phases of other formulas, which is within the functional's error, so it is taken as level with them, which narrows the chemical potentials' range or fixes them.", "At a charge of −1 the extra electrons spread widely from each of the search's usual starting structures that settled in PBEsol, whose conduction band lies too low. So four distorted starting structures were relaxed again at a k-point where that band lies 1.16 eV higher. The lowest structure that kept those electrons localised was relaxed in r²SCAN at the usual k-point, and kept them there too.", "With the Fermi level at the valence-band top, the formation energy is 6.39 eV at a charge of −1. By these runs that charge is never stable, and in a larger cell the defect may not keep it.", "With the Fermi level less than 1.98 eV above the valence-band top its energy is below zero, so it would form until it had pushed the Fermi level back.", "Only the nearest neighbours are listed, so longer bonds may be left out. HSE06 often makes so wide a gap too narrow, by a few tenths of an eV or, in the widest, by over 2 eV, so levels may lie further from one edge or both than is given, and one just inside the true gap may be missed. The edges' error also passes into the formation energies of charged states, and of those with a shallow or localised carrier."]}, "run_times": {"this_property": ["Our DFT code, r²SCAN single point, 4 runs: from 8 s (12 atoms, 72 k-points) to 24 s (72 atoms, 1 k-point, charged cell) on 4 vCPUs, summing to 75 s.", "Our DFT code, HSE06 single point with band energies (12 atoms, 105 k-points, bands at 4 k-points): 80 s on 16 vCPUs (AMD EPYC).", "Our DFT code, r²SCAN single point with band energies (12 atoms, 126 k-points, bands at 4 k-points): 25 s on 4 vCPUs (Intel Xeon Platinum 8259CL).", "Our DFT code, r²SCAN DFPT Γ-point phonons, permittivity and Born charges with their ground state (12 atoms, 120 k-points, further k-points of its own for the field's response): 38 s on 16 vCPUs (AMD EPYC).", "pydefect, finite-size charge corrections, 11 runs: 2 to 3 s each on 4 vCPUs, summing to 24 s.", "Its runs, timed or not, include those on the perfect crystal, and any on an element, but not those behind its hull of competing phases."]}}